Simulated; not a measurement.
{"formula": "Ti4Nb3In", "space_group": "P4/mmm", "property": "altermagnetism and spin splitting", "method": {"name": "r²SCAN", "program": "dft", "known_error": "Its classing of a given order agreed with a second analysis for all 137 antiferromagnets in our tests, so it is as sure as the calculated order and structure."}, "notes": ["The remaining notes are on the crystal's structure and ground state.", "r²SCAN can give a metal moments that are too large, or that the real one lacks, and can choose the wrong order."], "structure": {"cell": {"a": 4.636, "c": 6.643}, "sites": [["Ti", "4i", 0, 0.5, 0.2384], ["Nb", "1a", 0, 0, 0], ["Nb", "1b", 0, 0, 0.5], ["Nb", "1c", 0.5, 0.5, 0], ["In", "1d", 0.5, 0.5, 0.5]], "relaxed_in": "r²SCAN", "starting_structure": "a calculated one from the Alexandria database"}, "values": {"is_altermagnet": false, "largest_spin_moment_within_a_sphere_μB": 0.74}, "ground_state": {"method": "r²SCAN", "program": "dft", "energy_above_hull_meV_per_atom": 37, "magnetic_order": "antiferromagnetic"}, "notes_on_the_results": {"notes": ["In the calculated order, spins are opposed in all of the Ti–Ti pairs at 3.17 Å and in all at 3.28 Å. The real crystal's pattern can be another.", "It isn't an altermagnet, since an inversion takes one spin's atoms to the other's, which makes the two spins' bands the same at every k-point. None of the orders that were searched is one."]}}